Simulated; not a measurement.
{"formula": "Tl2SrPuCl8", "space_group": "P2/m", "property": "relaxed structure and formation energy", "method": {"name": "r²SCAN+rVV10", "program": "dft", "known_error": "On compounds of Pa to Cm in our tests, with or without rVV10, it missed over 50 measured formation enthalpies by 0.07 to 0.08 eV per atom and 147 volumes by 2.2% on average."}, "notes": ["A learned potential took the relaxation's first steps, and DFT finished it. No distortion of lower symmetry was looked for, except any that an order of spins or orbitals brings, so the crystal may be unstable against one.", "The values with spin–orbit coupling rest on a further run, with no atom moved and the spins started along c. All the others leave it out. With Pa to Cm we haven't tested the coupling's effect on the formation energy against measurement, and it can differ much between functionals and between programs.", "The hull is built from a list of measured and predicted phases of these elements, in the same method. Most of those were relaxed by a learned potential and then loosely by DFT, which in a few left the potential's cell as it was.", "In our tests the cohesive energies of Th to Cm missed by up to 1 eV per atom.", "Without spin–orbit coupling, which lowers free atoms of Tl, Pb, Bi and Po, the cohesive energy is too high.", "The density takes Pu's mass number as 244.", "A label such as Cl1 counts that element's sites, in the structure's order.", "Our list of phases has no other structure of this formula, so none was compared.", "A partly filled 5f shell has several states in r²SCAN, and a calculation can end in one that is up to 0.1 eV per atom above the lowest, with another gap and another ranking of the magnetic orders.", "The moments on plutonium are the spins alone, without the orbital moment, which opposes the spin and is usually as large or larger. The real moments on plutonium, and their order, may be quite different, or they may vanish. With five 5f electrons plutonium's real moment is about 1 μB at most, and with six it is zero, so a larger spin here doesn't mean a larger real moment.", "Plutonium has no stable isotope, so this crystal is radioactive.", "Its gap is called direct or indirect in the zone of the magnetic cell, which is twice as large as the crystal's primitive cell and folds its bands. r²SCAN puts the filled 5f levels of plutonium too high and the empty ones too low, so the real gap may be much wider than r²SCAN's, as it was by 1.5 to 2 eV in our tests of three dioxides.", "r²SCAN+rVV10 can choose the wrong magnetic order, or give one to a crystal that really has none."], "caution": "Some of these results are doubtful; see the notes after them.", "structure": {"cell": {"a": 7.434, "b": 9.711, "c": 4.773, "beta": 90.75}, "sites": [["Tl", "2i", 0, 0.2451, 0], ["Sr", "1g", 0.5, 0, 0.5], ["Pu", "1h", 0.5, 0.5, 0.5], ["Cl", "2m", 0.2628, 0, -0.0021], ["Cl", "2n", 0.2948, 0.5, -0.0038], ["Cl", "4o", 0.285, 0.2751, 0.5036]], "relaxed_in": "r²SCAN+rVV10", "before_relaxation": {"source": "a calculated one from the Alexandria database", "space_group": "P2/m", "cell": {"a": 7.029, "b": 8.763, "c": 7.103, "beta": 92.37}, "sites": [["Tl", "2i", 0, 0.2468, 0], ["Sr", "1g", 0.5, 0, 0.5], ["Pu", "1h", 0.5, 0.5, 0.5], ["Cl", "2m", 0.2447, 0, 0.177], ["Cl", "2n", 0.3, 0.5, 0.1916], ["Cl", "4o", 0.2888, 0.2763, 0.6304]]}}, "values": {"formation_energy_eV_per_atom": -2.004, "energy_above_hull_meV_per_atom": 57, "cohesive_energy_eV_per_atom": 3.74, "band_gap_eV": 0.28, "gap_is_direct": false, "least_direct_gap_eV": 0.33, "density_g_per_cm3": 4.94, "volume_Å3_per_atom": 28.71, "magnetic_order": "antiferromagnetic", "kind_of_order_is_decided_in_this_method": false, "net_moment_μB_per_formula_unit": 0.0, "formation_energy_with_spin_orbit_eV_per_atom": -1.978, "band_gap_with_spin_orbit_eV": 0.34, "dimensions_of_bonding": 3, "is_polar": false, "nearest_neighbours_Å": {"Pu–Cl": 2.71, "Sr–Cl": 2.96, "Tl–Cl": 3.08}, "neighbours": {"Tl": "8 Cl at 3.08 to 3.31 Å [distorted TlCl₈ cube]", "Sr": "8 Cl (2 at 2.96, 2 at 2.98 and 4 at 3.11 Å) [SrCl₈ cube]", "Pu": "8 Cl (4 at 2.71 and 4 at 2.83 Å) [PuCl₈ cube]", "Cl1": "2 Sr at 2.96 and 2.98 Å and 2 Tl at 3.08 Å", "Cl2": "2 Pu at 2.83 Å (115° apart) and 2 Tl at 3.31 Å", "Cl3": "1 Pu at 2.71 Å, 1 Sr at 3.11 Å and 2 Tl at 3.20 and 3.21 Å"}, "lowest_mixture_of_other_formulas": [{"formula": "Tl2PuCl6", "space_group": "P2_1/c", "share_of_atoms": 0.75, "formation_energy_eV_per_atom": -1.772, "structure_is_by_analogy": true}, {"formula": "SrCl2", "space_group": "Pnma", "share_of_atoms": 0.25, "formation_energy_eV_per_atom": -2.932, "structure_is_by_analogy": true}], "energy_above_that_mixture_meV_per_atom": 57}, "notes_on_the_results": {"notes": ["The lowest orders that were compared lie within 1 meV per magnetic atom of each other, so in this method the crystal would order only below about 10 K, if at all, unless other pairs of spins couple more strongly.", "The crystal's relaxation moved far from the starting structure.", "Through its 8 Cl, Tl shares edges with 4 Tl, 4 Sr and 4 Pu. Through its 8 Cl, Sr shares edges with 8 Tl, 2 Sr and 2 Pu. Through its 8 Cl, Pu shares edges with 8 Tl, 2 Sr and 2 Pu.", "The formation energy is relative to hcp Tl, fcc Sr (ferromagnetic in r²SCAN+rVV10, unlike the real metal; the moments lower that metal by about 8 meV per Sr atom), distorted δ-Pu (not its usual form, antiferromagnetic in r²SCAN+rVV10, unlike the real metal) and Cl₂ molecules.", "The SrCl₂ in the mixture lies 9 meV per atom below a measured form, which is in space group Fm-3m (COD 1541509).", "The magnetic order is undecided, since the lowest states are too close to rank with confidence.", "The gap depends on the order: in r²SCAN+rVV10 and on the same k-points, another state, with a net moment of 4.0 μB per formula unit, has a gap that is 0.09 eV narrower.", "Spin–orbit coupling changes the gap by at most a third, and on average narrows the direct gaps by under a third of the least one, so the bands are taken not to be inverted by it.", "A run with spin–orbit coupling can settle in several states, so it was started both afresh and from the saved density of a run without the coupling. The start from the density gives the values with the coupling, since it ended 67 meV per Pu atom below the fresh start, which had a gap of 0.26 eV. These starts can't rule out a still lower state. Each run that read the density was on the DFT code, and its time includes a repeat of the run that saved it."]}, "run_times": {"relaxation_and_ground_state": ["The learned potential PET-OMat, first guess at the structure, which DFT may not use (12 atoms): 9 s on 4 vCPUs (Intel Xeon).", "r²SCAN+rVV10 single point (12 atoms, 24 k-points, spin-polarised): 1.7 min on 4 vCPUs (Intel Xeon).", "r²SCAN+rVV10 single point, 20 runs (spin-polarised): from 23 s (12 atoms, 72 k-points, light settings) to 76 s (24 atoms, 32 k-points, light settings) on 16 vCPUs (Intel Xeon), summing to 15 min.", "r²SCAN+rVV10 relaxation, unconverged (12 atoms, 24 k-points, spin-polarised, 30 steps): 11 min on 16 vCPUs (Intel Xeon).", "r²SCAN+rVV10 relaxation, 9 runs (spin-polarised): from 52 s (12 atoms, 36 k-points, 2 steps) to 25 min (24 atoms, 36 k-points, 13 steps) on 16 vCPUs (Intel Xeon), summing to 46 min.", "r²SCAN+rVV10 single point with band energies, 4 runs (24 atoms, spin-polarised): from 3.7 min (72 k-points, bands at 33 k-points) to 6.8 min (72 k-points, bands at 91 k-points) on 16 vCPUs (Intel Xeon), summing to 19 min.", "r²SCAN+rVV10+SOC single point with band energies, 4 runs (24 atoms, 16 k-points): from 5.5 min (bands at 10 k-points) to 48 min (with a search for the band edges over many further k-points) on 16 vCPUs (Intel Xeon), summing to 1.7 h.", "Together these used 52 vCPU-hours."]}}